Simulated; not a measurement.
{"formula": "La5Mg4Ag", "space_group": "P4/mmm", "property": "electric field gradients and quadrupole couplings", "method": {"name": "r²SCAN", "program": "dft", "known_error": "In our tests on 74 crystals, none a known magnet or with a U, 83 quadrupole couplings lay typically 10% from the measured ones, but small ones can be far off, and in four salts with nearly degenerate d orbitals Fe's Mössbauer splittings were mostly 1.6 to 3 times too large."}, "notes": ["The gradients are for atoms at rest. Vzz is the tensor's principal value of largest size. A coupling is the size of eQVzz/h, for the isotope's tabulated quadrupole moment Q (Stone, IAEA, INDC(NDS)-0833, 2021). A site's number counts its element's sites in the structure's order.", "The gradients are those of the magnetic state, whose order, uneven filling of the orbitals or slight distortion can give a site a gradient or an asymmetry that the structure's symmetry forbids. Where it makes a site's atoms differ, the largest is given. An NQR line leaves out the hyperfine field of that order, which would split it."], "caution": "Some of these results are doubtful; see the notes after them.", "values": {"sites": {"La1": {"Vzz_1e21_V_per_m2": -1.02, "asymmetry": 0.0, "Vzz_axis": "along c", "isotope": "139La", "quadrupole_coupling_size_MHz": 5.07, "highest_NQR_line_MHz": 1.09}, "La2": {"Vzz_1e21_V_per_m2": 0.5, "asymmetry": 0.0, "Vzz_axis": "along c", "isotope": "139La", "quadrupole_coupling_size_MHz": 2.48, "highest_NQR_line_MHz": 0.531}, "La3": {"Vzz_1e21_V_per_m2": 3.65, "asymmetry": 0.0, "Vzz_axis": "along c (towards a neighbouring La)", "isotope": "139La", "quadrupole_coupling_size_MHz": 18.2, "highest_NQR_line_MHz": 3.89}, "Mg1": {"Vzz_1e21_V_per_m2": 0.03}, "Mg2": {"Vzz_1e21_V_per_m2": 0.29, "asymmetry": 0.0, "isotope": "25Mg", "quadrupole_coupling_size_MHz": 1.4, "highest_NQR_line_MHz": 0.421}, "Ag": {"Vzz_1e21_V_per_m2": -3.05, "asymmetry": 0.0}}}, "structure": {"cell": {"a": 3.947, "c": 19.693}, "sites": [["La", "1a", 0, 0, 0], ["La", "2g", 0, 0, 0.2044], ["La", "2g", 0, 0, 0.4076], ["Mg", "2h", 0.5, 0.5, 0.1025], ["Mg", "2h", 0.5, 0.5, 0.304], ["Ag", "1d", 0.5, 0.5, 0.5]], "relaxed_in": "r²SCAN", "starting_structure": "a calculated one from the Alexandria database"}, "ground_state": {"method": "r²SCAN", "program": "dft", "energy_above_hull_meV_per_atom": 6, "magnetic_order": "ferrimagnetic", "kind_of_order_is_decided_in_this_method": false}, "notes_on_the_results": {"notes": ["At Mg1, Mg2 and Ag, a coarser mesh of k-points may change the gradient by up to a quarter, or by 0.04 × 10²¹ V/m² where it is small.", "At Mg1 the asymmetry comes out as 0.00, and 25Mg's coupling and highest NQR line as 0.154 and 0.046 MHz. Only Vzz is given as a value, and it shows only that the gradient is near zero, since in a metal so small a one may be mostly the k-mesh's noise.", "The remaining notes are on the crystal's structure and ground state.", "The magnetic order is undecided, since the lowest states are too close to rank with confidence. DFT often gives a metal weak moments that the real one lacks, so this one's may not be real."]}, "run_times": {"this_property": ["r²SCAN single point with electric field gradients, 2 runs (10 atoms, spin-polarised): 46 s (676 k-points) and 83 s (1,350 k-points) on 16 vCPUs (AMD EPYC)."]}}